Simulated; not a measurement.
{"formula": "WPt3", "space_group": "I4/mmm", "property": "electric field gradients and quadrupole couplings", "method": {"name": "r²SCAN", "program": "dft", "known_error": "These runs use's own PAW data, which differ from the ground state's."}, "notes": ["The gradients are for atoms at rest. Vzz is the tensor's principal value of largest size. A site's number counts its element's sites in the structure's order.", "Spin–orbit coupling is left out, which can move the gradients at and beside W and Pt. In our tests it moved some heavy elements' by next to nothing, and Bi's in Bi₂Se₃ by over half."], "caution": "Some of these results are doubtful; see the notes after them.", "structure": {"cell": {"a": 3.89, "c": 8.031}, "sites": [["W", "2a", 0, 0, 0], ["Pt", "2b", 0, 0, 0.5], ["Pt", "4d", 0, 0.5, 0.25]], "relaxed_in": "r²SCAN", "starting_structure": "a calculated one from the Materials Project"}, "values": {"sites": {"W": {"Vzz_1e21_V_per_m2": 5.61, "asymmetry": 0.0}, "Pt1": {"Vzz_1e21_V_per_m2": -1.15, "asymmetry": 0.0, "Vzz_axis": "along c"}, "Pt2": {"Vzz_1e21_V_per_m2": -3.86, "asymmetry": 0.0, "Vzz_axis": "along c"}}}, "ground_state": {"method": "r²SCAN", "program": "dft", "energy_above_hull_meV_per_atom": 54, "magnetic_order": "none"}, "notes_on_the_results": {"notes": ["By Löwdin's projections in the DFT code, Pt1's d orbitals hold 8.94 electrons, and dxy + dx²−y² − (dxz + dyz)/2 − dz² is −0.10, with z along the axis of Vzz; Pt2's d orbitals hold 8.89 electrons, and dxy + dx²−y² − (dxz + dyz)/2 − dz² is +0.01, with z along the axis of Vzz. These counts move charge from anions to cations, so they compare only between sites with like neighbours, and to about 0.03 electron. A positive imbalance makes Vzz more positive, but uneven p orbitals, which aren't counted, often outweigh it.", "The gradient at Pt1 and Pt2 is what is left of large parts that cancel.", "At W, a coarser mesh of k-points may change the gradient by up to a quarter, or by 0.04 × 10²¹ V/m² where it is small.", "We haven't compared a gradient at W, Pt1 and Pt2 with measurement, so the known error doesn't cover it.", "The remaining notes are on the crystal's structure and ground state.", "Another structure of this formula, one from Alexandria in space group Pmmn, lies 39 meV per atom below the crystal."]}, "run_times": {"this_property": ["r²SCAN single point with electric field gradients (4 atoms, 16,000 k-points): 45 s on 4 vCPUs (Intel Xeon).", "r²SCAN single point with electric field gradients on a coarser k-mesh as a check (4 atoms, 6,615 k-points): 34 s on 4 vCPUs (Intel Xeon).", "r²SCAN single point (4 atoms, 3,456 k-points): 27 s on 4 vCPUs (Intel Xeon).", "Together these used 7.1 vCPU-minutes."]}}